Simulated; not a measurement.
{"formula": "Sc12Ni5Ga", "space_group": "Immm", "property": "relaxed structure and formation energy", "method": {"name": "r²SCAN", "program": "dft", "known_error": "On alloys and other crystals with few anions or none in our tests, it missed measured formation enthalpies by 0.05 eV per atom and volumes by 1.5% on average. Its competing phases and elements may have used any of our builds. Put on one zero, their energies agreed within 0.13 meV per atom in nine of ten, but about one magnetic run in fifty ended in another state."}, "notes": ["A learned potential took the relaxation's first steps, and DFT finished it. No distortion of lower symmetry was looked for, except any that an order of spins or orbitals brings, so the crystal may be unstable against one.", "The hull is built from a list of measured and predicted phases of these elements, in the same method. Most of those were relaxed by a learned potential and then loosely by DFT, which in a few left the potential's cell as it was.", "In our tests the cohesive energies of 22 transition metals missed by 0.4 eV per atom on average, and a compound carries its elements' errors in proportion.", "The states at the Fermi level are averaged over about 0.1 eV.", "A label such as Sc1 counts that element's sites, in the structure's order.", "The formation energy is relative to hcp Sc (ferromagnetic in r²SCAN, unlike the real metal; the moments lower that metal by about 40 meV per Sc atom), ferromagnetic fcc Ni and α-Ga.", "Our list of phases has no other structure of this formula, so none was compared."], "values": {"formation_energy_eV_per_atom": -0.375, "energy_above_hull_meV_per_atom": 3, "cohesive_energy_eV_per_atom": 4.51, "band_gap_eV": 0.0, "states_at_fermi_level_per_eV_per_atom": 0.91, "unenhanced_sommerfeld_coefficient_mJ_per_K2_per_mol_of_atoms": 2.13, "density_g_per_cm3": 4.33, "volume_Å3_per_atom": 19.23, "magnetic_order": "none", "dimensions_of_bonding": 3, "is_polar": false, "nearest_neighbours_Å": {"Ni–Ni": 2.33, "Sc–Ni": 2.49, "Sc–Ga": 3.02}, "neighbours": {"Sc1": "3 Ni (1 at 2.49, 1 at 2.67 and 1 at 2.99 Å), 1 Ga at 3.02 Å and 9 Sc at 3.21 to 3.40 Å", "Sc2": "3 Ni (1 at 2.52 and 2 at 2.69 Å), 1 Ga at 3.03 Å and 9 Sc at 3.17 to 3.37 Å", "Sc3": "4 Ni (2 at 2.73, 1 at 2.88 and 1 at 2.93 Å), 9 Sc at 3.19 to 3.37 Å and 1 Ga at 3.36 Å", "Ni1": "8 Sc (4 at 2.67 and 4 at 2.93 Å) and 2 Ni at 3.10 Å", "Ni2": "8 Sc (2 at 2.49, 4 at 2.69 and 2 at 2.88 Å) and 2 Ni at 2.56 and 3.10 Å", "Ni3": "1 Ni at 2.33 Å and 8 Sc (2 at 2.52, 4 at 2.73 and 2 at 2.99 Å)", "Ga": "12 Sc (4 at 3.02, 4 at 3.03 and 4 at 3.36 Å) [icosahedron]"}, "lowest_mixture_of_other_formulas": [{"formula": "Sc2Ni", "space_group": "Pnma", "share_of_atoms": 0.778, "formation_energy_eV_per_atom": -0.337, "structure_is_by_analogy": true}, {"formula": "Sc8NiGa3", "space_group": "P6_3mc", "share_of_atoms": 0.222, "formation_energy_eV_per_atom": -0.524, "structure_is_by_analogy": true}], "energy_above_that_mixture_meV_per_atom": 3}, "structure": {"cell": {"a": 8.677, "b": 8.763, "c": 9.108}, "sites": [["Sc", "8l", 0, 0.1943, 0.2266], ["Sc", "8m", 0.2975, 0, 0.3258], ["Sc", "8n", 0.2832, 0.1821, 0], ["Ni", "2a", 0, 0, 0], ["Ni", "4g", 0, 0.354, 0], ["Ni", "4j", 0.5, 0, 0.1277], ["Ga", "2c", 0.5, 0.5, 0]], "relaxed_in": "r²SCAN", "before_relaxation": {"source": "a calculated one from the Alexandria database", "space_group": "Immm", "cell": {"a": 8.714, "b": 8.757, "c": 9.166}, "sites": [["Sc", "8l", 0, 0.194, 0.2291], ["Sc", "8m", 0.2963, 0, 0.325], ["Sc", "8n", 0.2811, 0.1819, 0], ["Ni", "2a", 0, 0, 0], ["Ni", "4g", 0, 0.3534, 0], ["Ni", "4j", 0.5, 0, 0.1284], ["Ga", "2c", 0.5, 0.5, 0]]}}, "notes_on_the_results": {"notes": ["The relaxed crystal is itself among the listed phases, one from Alexandria.", "Weak moments appear on a coarse mesh of k-points, but not on the finest."]}, "run_times": {"relaxation_and_ground_state": ["The learned potential PET-OMat, first guess at the structure, which DFT may not use (18 atoms): 11 s on 4 vCPUs (AMD EPYC).", "r²SCAN single point, 2 runs (18 atoms): 22 s (108 k-points, light settings) and 36 s (3×3×3 k-mesh, spin-polarised) on 4 vCPUs.", "r²SCAN single point, 20 runs: from 13 s (18 atoms, 256 k-points) to 79 s (18 atoms, 256 k-points, spin-polarised) on 16 vCPUs, summing to 11 min.", "r²SCAN relaxation, 2 runs (18 atoms, 108 k-points, spin-polarised, 5 steps): 52 s each on 16 vCPUs (AMD EPYC).", "r²SCAN single point with band energies (18 atoms, 5×5×5 k-mesh, bands at 153 k-points): 27 s on 16 vCPUs (AMD EPYC).", "Together these used 3.5 vCPU-hours."]}}